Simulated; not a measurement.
{"formula": "KNaEuNbO5", "space_group": "P4/nmm", "property": "relaxed structure and formation energy", "method": {"name": "r²SCAN", "program": "dft", "known_error": "On oxides and halides in our tests, it missed measured formation enthalpies by 0.07 eV per atom and volumes by 1% on average. Its competing phases and elements may have used any of our builds. Put on one zero, their energies agreed within 0.13 meV per atom in nine of ten, but about one magnetic run in fifty ended in another state."}, "notes": ["A learned potential took the relaxation's first steps, and DFT finished it. No distortion of lower symmetry was looked for, except any that an order of spins or orbitals brings, so the crystal may be unstable against one.", "The hull is built from a list of measured and predicted phases of these elements, in the same method. Most of those were relaxed by a learned potential and then loosely by DFT, which in a few left the potential's cell as it was.", "In our tests the cohesive energies of 22 transition metals missed by 0.4 eV per atom on average, and a compound carries its elements' errors in proportion.", "A label such as O1 counts that element's sites, in the structure's order.", "Our list of phases has no other structure of this formula, so none was compared.", "r²SCAN puts Eu's filled 4f levels too high, which narrows the gap of a compound of divalent Eu or closes it, and its volume can be 5% too small. It also binds trivalent Eu too weakly, by about 0.6 eV for each Eu atom beyond its usual error, in our test against measurement.", "Beside the open 4f shell of trivalent Ce, Eu or Yb, the gap in r²SCAN usually opens at the 4f levels, and was 4 to 8 times too narrow in our tests on five oxides.", "r²SCAN can choose the wrong magnetic order, or give one to a crystal that really has none."], "caution": "Some of these results are doubtful; see the notes after them.", "values": {"formation_energy_eV_per_atom": -2.758, "energy_above_hull_meV_per_atom": 0, "cohesive_energy_eV_per_atom": 5.51, "band_gap_eV": 0.83, "gap_is_direct": false, "least_direct_gap_eV": 0.9, "density_g_per_cm3": 4.85, "volume_Å3_per_atom": 14.71, "magnetic_order": "antiferromagnetic", "kind_of_order_is_decided_in_this_method": true, "net_moment_μB_per_formula_unit": 0.0, "dimensions_of_bonding": 3, "is_polar": false, "nearest_neighbours_Å": {"Nb–O": 1.84, "Na–O": 2.27, "Eu–O": 2.45, "K–O": 2.85}, "neighbours": {"K": "12 O (4 at 2.85 and 8 at 3.38 Å) [distorted KO₁₂ cuboctahedron]", "Na": "5 O (4 at 2.27 and 1 at 2.28 Å) [NaO₅ square pyramid]", "Eu": "8 O at 2.45 Å [EuO₈ cube]", "Nb": "5 O (1 at 1.84 and 4 at 1.95 Å) [NbO₅ square pyramid]", "O1": "1 Nb at 1.84 Å, 1 Na at 2.28 Å and 4 K at 2.85 Å", "O2": "1 Nb at 1.95 Å, 1 Na at 2.27 Å, 2 Eu at 2.45 Å and 2 K at 3.38 Å"}, "shortest_distances_of_other_pairs_Å": {"Eu–Nb": 3.46, "K–Na": 3.47, "Na–Eu": 3.54, "K–Nb": 3.55}, "lowest_mixture_of_other_formulas": [{"formula": "K2Na2Eu4Nb2O13", "space_group": "C2/c", "share_of_atoms": 0.639, "formation_energy_eV_per_atom": -2.842, "structure_is_from": "the Materials Project"}, {"formula": "Na3NbO4", "space_group": "C2/m", "share_of_atoms": 0.148, "formation_energy_eV_per_atom": -2.438, "structure_is_from": "the Materials Project"}, {"formula": "KNbO3", "space_group": "R3m", "share_of_atoms": 0.139, "formation_energy_eV_per_atom": -2.777, "structure_is_from": "the Materials Project"}, {"formula": "K3NbO4", "space_group": "P-1", "share_of_atoms": 0.074, "formation_energy_eV_per_atom": -2.393, "structure_is_by_analogy": true}], "energy_above_that_mixture_meV_per_atom": -18}, "structure": {"origin_choice": 2, "cell": {"a": 5.676, "c": 8.217}, "sites": [["K", "2a", 0.75, 0.25, 0], ["Na", "2c", 0.25, 0.25, 0.2422], ["Eu", "2b", 0.75, 0.25, 0.5], ["Nb", "2c", 0.25, 0.25, 0.741], ["O", "2c", 0.25, 0.25, 0.9652], ["O", "8j", 0.0184, 0.0184, 0.6691]], "relaxed_in": "r²SCAN", "before_relaxation": {"source": "a calculated one from the Materials Project", "space_group": "P4/nmm", "origin_choice": 2, "cell": {"a": 5.761, "c": 8.389}, "sites": [["K", "2a", 0.75, 0.25, 0], ["Na", "2c", 0.25, 0.25, 0.2428], ["Eu", "2b", 0.75, 0.25, 0.5], ["Nb", "2c", 0.25, 0.25, 0.7408], ["O", "2c", 0.25, 0.25, 0.9643], ["O", "8j", 0.0185, 0.0185, 0.6689]]}}, "notes_on_the_results": {"notes": ["Through its 5 O, Na shares edges with 4 Eu, and corners with 5 Nb. Through its 8 O, Eu shares edges with 4 Na, 4 Eu and 4 Nb. Through its 5 O, Nb shares edges with 4 Eu, and corners with 5 Na. That count leaves out K.", "The formation energy is relative to bcc K, bcc Na, distorted bcc Eu (antiferromagnetic in r²SCAN), bcc Nb and O₂ molecules.", "The relaxed crystal is itself among the listed phases, one from the Materials Project, and the Materials Project or the COD lists a sample in its space group.", "Its Eu has a moment of about 6 μB, which marks it as trivalent, or nearly so. The real trivalent ion has no moment in its ground state, since its orbital moment, which is left out here, cancels its spin. r²SCAN also puts its one empty majority-spin 4f level at or just above the Fermi level, which closes any real gap or makes it far too narrow.", "The band gap is indirect, from R to A. The least direct gap lies at A."]}, "run_times": {"relaxation_and_ground_state": ["r²SCAN single point, 5 runs (18 atoms, spin-polarised): from 13 s (64 k-points, light settings) to 64 s (150 k-points) on 4 vCPUs (AMD EPYC), summing to 2.6 min.", "r²SCAN single point, 7 runs (spin-polarised): from 14 s to 22 s (both of those: 36 atoms, 32 k-points, light settings) on 16 vCPUs (AMD EPYC), summing to 2.0 min.", "r²SCAN relaxation (18 atoms, 64 k-points, spin-polarised, 7 steps): 18 s on 16 vCPUs (AMD EPYC).", "r²SCAN single point with band energies, 2 runs (18 atoms, 150 k-points, spin-polarised): 24 s (bands at 31 k-points) and 31 s (bands at 79 k-points) on 16 vCPUs (AMD EPYC).", "Together these used 62 vCPU-minutes."]}}